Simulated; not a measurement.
{"formula": "CsK2PdF5", "space_group": "P4/mbm", "property": "infrared spectrum", "method": {"name": "r²SCAN, from the harmonic vibrations at Γ and the Born charges", "program": "dft", "known_error": "In our tests of r²SCAN on 200 measured infrared and Raman lines of 41 crystals, half of the frequencies were within 1.6% and nine in ten within 7%, soft ones worst, but no intensity was compared with a measurement."}, "notes": ["By symmetry, the optical modes are 3A1g + 2B1g + 3B2g + 4Eg, seen in Raman spectra alone; 5A2u + 10Eu, seen in infrared spectra alone; and 3A1u + 2A2g + 4B1u + B2u, seen in neither.", "Only a few kinds of bond are examined in naming a mode's motion, so it may also stretch others.", "The lines are at their harmonic, transverse frequencies. Stability away from Γ wasn't calculated. Intensities are areas, averaged over directions and for a mole of the formula as it's written. A relative one has the largest as 100, and is null where symmetry forbids the line. Brackets give the direction of the field that is absorbed. Only the main shares of the kinetic energy are given.", "The remaining notes are on the crystal's structure and ground state.", "In our tests on compounds of Rh, Ir, Pd, Pt or Au with oxygen or a halogen, the gap in r²SCAN was typically 30 to 50% narrower than HSE06's, which may itself be too wide."], "caution": "Some of these results are doubtful; see the notes after them.", "values": {"infrared_active_lines": 15, "strongest_line_cm-1": 541, "its_intensity_km_per_mol": 309, "total_intensity_km_per_mol": 1316, "highest_polar_longitudinal_frequency_cm-1": 570, "lines": [{"frequency_cm-1": 54, "symmetry": "Eu (⊥ c)", "relative_intensity": 0, "raman_active": false, "kinetic_energy": "Cs 67%, Pd 20%"}, {"frequency_cm-1": 55, "symmetry": "A1u", "relative_intensity": null, "raman_active": false, "kinetic_energy": "Cs 100%"}, {"frequency_cm-1": 65, "symmetry": "A2u (∥ c)", "relative_intensity": 11, "raman_active": false, "kinetic_energy": "Cs 66%, Pd 18%"}, {"frequency_cm-1": 76, "symmetry": "Eu (⊥ c)", "relative_intensity": 6, "raman_active": false, "kinetic_energy": "Cs 67%"}, {"frequency_cm-1": 81, "symmetry": "B1u", "relative_intensity": null, "raman_active": false, "kinetic_energy": "Pd 60%, F 40%", "motion": "shifts PdF₄ groups"}, {"frequency_cm-1": 84, "symmetry": "Eg", "relative_intensity": null, "raman_active": true, "kinetic_energy": "F 100%", "motion": "turns PdF₄ groups"}, {"frequency_cm-1": 90, "symmetry": "Eu (⊥ c)", "relative_intensity": 3, "raman_active": false, "kinetic_energy": "Pd 43%, Cs 32%, F 24%", "motion": "shifts PdF₄ groups"}, {"frequency_cm-1": 92, "symmetry": "B1g", "relative_intensity": null, "raman_active": true, "kinetic_energy": "K 84%, F 16%"}, {"frequency_cm-1": 108, "symmetry": "Eu (⊥ c)", "relative_intensity": 18, "raman_active": false, "kinetic_energy": "K 59%, Pd 23%, F 18%"}, {"frequency_cm-1": 113, "symmetry": "A1u", "relative_intensity": null, "raman_active": false, "kinetic_energy": "F 100%"}, {"frequency_cm-1": 113, "symmetry": "Eg", "relative_intensity": null, "raman_active": true, "kinetic_energy": "F 80%, K 20%", "motion": "turns PdF₄ groups"}, {"frequency_cm-1": 113, "symmetry": "B1g", "relative_intensity": null, "raman_active": true, "kinetic_energy": "F 84%, K 16%", "motion": "turns PdF₄ groups"}, {"frequency_cm-1": 118, "symmetry": "A2u (∥ c)", "relative_intensity": 10, "raman_active": false, "kinetic_energy": "F 87%"}, {"frequency_cm-1": 123, "symmetry": "B1u", "relative_intensity": null, "raman_active": false, "kinetic_energy": "K 99%"}, {"frequency_cm-1": 126, "symmetry": "A2g", "relative_intensity": null, "raman_active": false, "kinetic_energy": "F 72%, K 28%", "motion": "turns PdF₄ groups"}, {"frequency_cm-1": 133, "symmetry": "Eg", "relative_intensity": null, "raman_active": true, "kinetic_energy": "K 80%, F 20%"}, {"frequency_cm-1": 139, "symmetry": "A1g", "relative_intensity": null, "raman_active": true, "kinetic_energy": "K 99%"}, {"frequency_cm-1": 150, "symmetry": "Eu (⊥ c)", "relative_intensity": 12, "raman_active": false, "kinetic_energy": "K 89%"}, {"frequency_cm-1": 161, "symmetry": "A2u (∥ c)", "relative_intensity": 58, "raman_active": false, "kinetic_energy": "K 75%, F 17%"}, {"frequency_cm-1": 167, "symmetry": "A2g", "relative_intensity": null, "raman_active": false, "kinetic_energy": "K 72%, F 28%"}, {"frequency_cm-1": 171, "symmetry": "Eu (⊥ c)", "relative_intensity": 62, "raman_active": false, "kinetic_energy": "F 86%"}, {"frequency_cm-1": 181, "symmetry": "B2g", "relative_intensity": null, "raman_active": true, "kinetic_energy": "K 99%"}, {"frequency_cm-1": 185, "symmetry": "Eu (⊥ c)", "relative_intensity": 23, "raman_active": false, "kinetic_energy": "F 87%"}, {"frequency_cm-1": 189, "symmetry": "B2u", "relative_intensity": null, "raman_active": false, "kinetic_energy": "F 100%", "motion": "bends PdF₄ groups"}, {"frequency_cm-1": 196, "symmetry": "A1u", "relative_intensity": null, "raman_active": false, "kinetic_energy": "F 100%", "motion": "bends PdF₄ groups"}, {"frequency_cm-1": 230, "symmetry": "B2g", "relative_intensity": null, "raman_active": true, "kinetic_energy": "F 99%", "motion": "bends PdF₄ groups"}, {"frequency_cm-1": 232, "symmetry": "A1g", "relative_intensity": null, "raman_active": true, "kinetic_energy": "F 99%", "motion": "bends PdF₄ groups"}, {"frequency_cm-1": 235, "symmetry": "Eu (⊥ c)", "relative_intensity": 9, "raman_active": false, "kinetic_energy": "F 78%, Pd 21%", "motion": "bends PdF₄ groups"}, {"frequency_cm-1": 240, "symmetry": "Eu (⊥ c)", "relative_intensity": 12, "raman_active": false, "kinetic_energy": "F 84%, Pd 15%", "motion": "bends PdF₄ groups"}, {"frequency_cm-1": 249, "symmetry": "A2u (∥ c)", "relative_intensity": 4, "raman_active": false, "kinetic_energy": "F 87%", "motion": "bends PdF₄ groups"}, {"frequency_cm-1": 250, "symmetry": "B1u", "relative_intensity": null, "raman_active": false, "kinetic_energy": "F 86%", "motion": "bends PdF₄ groups"}, {"frequency_cm-1": 477, "symmetry": "Eg", "relative_intensity": null, "raman_active": true, "kinetic_energy": "F 100%", "motion": "stretches Pd–F antisymmetrically"}, {"frequency_cm-1": 526, "symmetry": "A1g", "relative_intensity": null, "raman_active": true, "kinetic_energy": "F 100%", "motion": "stretches Pd–F symmetrically"}, {"frequency_cm-1": 528, "symmetry": "B2g", "relative_intensity": null, "raman_active": true, "kinetic_energy": "F 100%", "motion": "stretches Pd–F symmetrically"}, {"frequency_cm-1": 529, "symmetry": "B1u", "relative_intensity": null, "raman_active": false, "kinetic_energy": "F 72%, Pd 27%", "motion": "stretches Pd–F antisymmetrically"}, {"frequency_cm-1": 531, "symmetry": "A2u (∥ c)", "relative_intensity": 99, "raman_active": false, "kinetic_energy": "F 72%, Pd 28%", "motion": "stretches Pd–F antisymmetrically"}, {"frequency_cm-1": 541, "symmetry": "Eu (⊥ c)", "relative_intensity": 100, "raman_active": false, "kinetic_energy": "F 74%, Pd 26%", "motion": "stretches Pd–F antisymmetrically"}]}, "structure": {"cell": {"a": 7.317, "c": 6.211}, "sites": [["Cs", "2a", 0, 0, 0], ["K", "4h", 0.1753, 0.6753, 0.5], ["Pd", "2d", 0, 0.5, 0], ["F", "2b", 0, 0, 0.5], ["F", "8k", 0.3681, 0.8681, 0.2269]], "relaxed_in": "r²SCAN", "starting_structure": "a calculated one from the Materials Project"}, "ground_state": {"method": "r²SCAN", "program": "dft", "energy_above_hull_meV_per_atom": 0, "magnetic_order": "none"}, "notes_on_the_results": {"notes": ["The second strongest line, at 531 cm⁻¹, is 99% as strong as the strongest, so a small error could make them change places.", "The Born charges, as means over directions and each element's atoms, are 1.30 for Cs, 1.24 for K, 1.44 for Pd and −1.04 for F. A line's dipole needn't follow from the mean Born charges, since their principal values run from 0.12 to 2.11 for Pd and from −1.62 to −0.67 for F."]}, "run_times": {"this_property": ["r²SCAN DFPT Γ-point phonons, permittivity and Born charges with their ground state (18 atoms, 48 k-points, further k-points of its own for the field's response): 53 s on 16 vCPUs (AMD EPYC)."]}}